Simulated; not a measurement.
{"formula": "Ag6Al", "space_group": "C2/m", "property": "plasma frequency and Fermi velocity", "method": {"name": "r²SCAN", "program": "The DFT code and BoltzTraP2 26.3.1", "known_error": "In our tests on 28 metals, its plasma frequencies missed the measured ones by 13% in the median and were mostly too high, most of all in the magnets Fe and FeSn, at 1.7 and 2.6 times the measured."}, "notes": ["BoltzTraP2 interpolated the bands from 3784 irreducible k-points. The sums over the Fermi surface are at 300 K, without spin–orbit coupling. The plasma frequency is Drude's, unscreened. All electrons are taken to have one mean free path λ, which isn't calculated. Correlations that make electrons heavier are left out."], "values": {"plasma_frequency_eV": 7.88, "rms_fermi_velocity_1e5_m_per_s": 12.5, "resistivity_times_mean_free_path_1e-16_ohm_m2": 10.2, "lowest_plasma_frequency_eV": 7.29, "highest_plasma_frequency_eV": 8.25, "resistivity_times_mean_free_path_along_best_axis_1e-16_ohm_m2": 9.27, "resistivity_times_mean_free_path_along_worst_axis_1e-16_ohm_m2": 12.0}, "structure": {"cell": {"a": 9.071, "b": 4.123, "c": 6.4, "beta": 97.86}, "sites": [["Ag", "4i", 0.1433, 0, 0.421], ["Ag", "4i", 0.2819, 0, 0.8599], ["Ag", "4i", 0.4333, 0, 0.2816], ["Al", "2a", 0, 0, 0]], "relaxed_in": "r²SCAN", "starting_structure": "a calculated one from the Alexandria database"}, "ground_state": {"method": "r²SCAN", "program": "dft", "energy_above_hull_meV_per_atom": 27, "magnetic_order": "none"}, "notes_on_the_results": {"notes": ["The plasma frequency is 8.25 eV at 14° from the normal to the bc plane, 8.06 along b and 7.29 at 14° from c, with a root mean square of 7.88. On their own k-mesh, these sums have 0.26 states per eV and atom at the Fermi level.", "The resistivity times λ is 9.27 × 10⁻¹⁶ Ω m² at 14° from the normal to the bc plane, 9.69 along b and 12.0 at 14° from c, with a harmonic mean of 10.2."]}, "run_times": {"this_property": ["r²SCAN single point with band energies, 11 runs (7 atoms, 400 k-points): from 10 s (bands at 205 k-points) to 25 s (bands at 320 k-points) on 16 vCPUs, summing to 3.0 min.", "BoltzTraP2, band interpolation and Boltzmann transport, 3 runs (7 atoms, 5 bands): from 9 s (205 irreducible k-points) to 16 s (1,411 irreducible k-points) on 4 vCPUs (AMD EPYC), summing to 35 s.", "BoltzTraP2, band interpolation and Boltzmann transport (7 atoms, 5 bands, 3,784 irreducible k-points): 30 s on 32 vCPUs (AMD EPYC).", "Together these used 66 vCPU-minutes."]}}